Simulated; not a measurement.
{"formula": "Ge7Si25", "space_group": "P1", "property": "orbital make-up of the electronic states", "method": {"name": "r²SCAN, with Löwdin's projections of the states", "program": "our DFT code", "known_error": "In our tests on 61 crystals, our DFT code and VASP agreed within 0.05 eV on a centre and 1 point on a share nine times in ten, but another choice of orbitals often changes a share by 10 to 60% of itself, and typically moves a centre by 0.1 eV, or by 0.3 for an early metal's d and 0.7 for a metal's p."}, "notes": ["Our DFT code projects the states on free atoms' orbitals, made orthogonal by Löwdin's method, and our own script averages over energy, so counts and shares are approximate.", "A shell's centre is the mean energy of the middle 80% of its filled states, over all its element's atoms, and its marks are the means around their 10% and 90% points. Its count includes its share of the bonds, so a formally empty shell has one too.", "Energies are from the valence-band top, and states are counted down to −17 eV. A shell may have gaps between its marks, so its centre is a mean and needn't be a level. Weight in a distant band can pull a mark far out, and the centre too.", "The shares of the highest filled and the lowest empty state are means over any states that are degenerate with them. Those within 0.3 eV can differ, since a flatter band nearby can outweigh that state.", "The rest of the states lies in shells that aren't named, such as most elements' outer s, or in no orbital, as between the atoms."], "structure": {"cell": {"a": 7.762, "b": 8.678, "c": 11.641, "alpha": 72.64, "beta": 89.99, "gamma": 63.43}, "sites": [["Ge", "1a", 0, 0, 0], ["Ge", "1a", 0.0593, 0.3836, 0.7464], ["Ge", "1a", 0.2248, 0.0622, 0.8714], ["Ge", "1a", 0.2858, 0.4427, 0.6184], ["Ge", "1a", 0.4082, 0.192, 0.1218], ["Ge", "1a", 0.4717, 0.5658, 0.8714], ["Ge", "1a", 0.6603, 0.6899, 0.1243], ["Si", "1a", 0.0321, 0.9415, 0.6216], ["Si", "1a", 0.0967, 0.3131, 0.3735], ["Si", "1a", 0.125, 0.759, 0.4949], ["Si", "1a", 0.1604, 0.6853, 0.1262], ["Si", "1a", 0.1873, 0.1282, 0.248], ["Si", "1a", 0.2481, 0.5073, 0.9973], ["Si", "1a", 0.3151, 0.8792, 0.7421], ["Si", "1a", 0.3443, 0.8178, 0.3715], ["Si", "1a", 0.3796, 0.2497, 0.4948], ["Si", "1a", 0.4379, 0.627, 0.2498], ["Si", "1a", 0.5059, 0.0036, 0.9955], ["Si", "1a", 0.5351, 0.9399, 0.6202], ["Si", "1a", 0.5686, 0.3757, 0.7459], ["Si", "1a", 0.5973, 0.315, 0.3726], ["Si", "1a", 0.6262, 0.7543, 0.4951], ["Si", "1a", 0.6923, 0.1286, 0.2484], ["Si", "1a", 0.7194, 0.066, 0.8695], ["Si", "1a", 0.7557, 0.5013, 0.9983], ["Si", "1a", 0.7794, 0.4431, 0.6192], ["Si", "1a", 0.8137, 0.8787, 0.7462], ["Si", "1a", 0.8465, 0.8165, 0.3722], ["Si", "1a", 0.877, 0.2529, 0.4975], ["Si", "1a", 0.9078, 0.1923, 0.1239], ["Si", "1a", 0.9444, 0.6247, 0.2514], ["Si", "1a", 0.9684, 0.5701, 0.8739]], "relaxed_in": "r²SCAN", "starting_structure": "a calculated one from the Open Quantum Materials Database"}, "values": {"filled_shells": {"Ge 4s": {"electrons_per_atom": 1.3, "centre_eV": -9.29, "lower_mark_eV": -11.8, "upper_mark_eV": -5.0}, "Ge 4p": {"electrons_per_atom": 2.8, "centre_eV": -3.57, "lower_mark_eV": -8.7, "upper_mark_eV": -1.2}, "Si 3p": {"electrons_per_atom": 2.8, "centre_eV": -3.76, "lower_mark_eV": -8.7, "upper_mark_eV": -1.4}}, "shares_within_0.3_eV_of_the_valence_band_top_percent": {"Si 3p": 71, "Ge 4p": 25, "the rest": 4}, "shares_within_0.3_eV_of_the_conduction_band_bottom_percent": {"Si 3p": 47, "Ge 4p": 10, "Ge 4s": 9, "the rest": 34}, "shares_of_the_highest_filled_state_percent": {"Si 3p": 70, "Ge 4p": 26, "the rest": 4}, "shares_of_the_lowest_empty_state_percent": {"Si 3p": 48, "Ge 4p": 9, "Ge 4s": 8, "the rest": 35}}, "ground_state": {"method": "r²SCAN", "program": "our DFT code", "energy_above_hull_meV_per_atom": 6, "magnetic_order": "none"}, "notes_on_the_results": {"notes": ["The remaining notes are on the crystal's structure and ground state.", "At its size, the gap in r²SCAN is typically 20 to 40% too narrow, by our tests, and can be under half the real one."]}, "run_times": {"this_property": ["Our DFT code, r²SCAN single point with density of states (32 atoms, 60 k-points, 320-point k-mesh for the density of states): 4.2 min on 16 vCPUs (AMD EPYC)."]}}